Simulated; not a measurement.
{"formula": "CaTi4Ir5", "space_group": "P4/mmm", "property": "electric field gradients and quadrupole couplings", "method": {"name": "r²SCAN", "program": "dft", "known_error": "These runs use's own PAW data, which differ from the ground state's."}, "notes": ["The gradients are for atoms at rest. Vzz is the tensor's principal value of largest size. A coupling is the size of eQVzz/h, for the isotope's tabulated quadrupole moment Q (Stone, IAEA, INDC(NDS)-0833, 2021). A site's number counts its element's sites in the structure's order.", "Spin–orbit coupling is left out, which can move the gradients at and beside Ir. In our tests it moved some heavy elements' by next to nothing, and Bi's in Bi₂Se₃ by over half."], "caution": "Some of these results are doubtful; see the notes after them.", "structure": {"cell": {"a": 3.005, "c": 17.485}, "sites": [["Ca", "1a", 0, 0, 0], ["Ti", "2g", 0, 0, 0.21], ["Ti", "2g", 0, 0, 0.4037], ["Ir", "1d", 0.5, 0.5, 0.5], ["Ir", "2h", 0.5, 0.5, 0.1283], ["Ir", "2h", 0.5, 0.5, 0.3106]], "relaxed_in": "r²SCAN", "starting_structure": "a calculated one from the Alexandria database"}, "values": {"sites": {"Ca": {"Vzz_1e21_V_per_m2": -4.8, "asymmetry": 0.0, "isotope": "43Ca", "quadrupole_coupling_size_MHz": 4.73, "highest_NQR_line_MHz": 1.01}, "Ti1": {"Vzz_1e21_V_per_m2": 0.05, "asymmetry": 0.0, "isotope": "49Ti", "quadrupole_coupling_size_MHz": 0.305, "highest_NQR_line_MHz": 0.065}, "Ti2": {"Vzz_1e21_V_per_m2": 0.4, "asymmetry": 0.0, "isotope": "49Ti", "quadrupole_coupling_size_MHz": 2.37, "highest_NQR_line_MHz": 0.509}, "Ir1": {"Vzz_1e21_V_per_m2": -1.22, "asymmetry": 0.0, "Vzz_axis": "along c", "isotope": "191Ir", "quadrupole_coupling_size_MHz": 24.0, "highest_NQR_line_MHz": 12.0}, "Ir2": {"Vzz_1e21_V_per_m2": 12.5, "asymmetry": 0.0, "Vzz_axis": "along c", "isotope": "191Ir", "quadrupole_coupling_size_MHz": 247, "highest_NQR_line_MHz": 124}, "Ir3": {"Vzz_1e21_V_per_m2": 1.01, "asymmetry": 0.0, "Vzz_axis": "along c", "isotope": "191Ir", "quadrupole_coupling_size_MHz": 20.0, "highest_NQR_line_MHz": 9.98}}}, "ground_state": {"method": "r²SCAN", "program": "dft", "energy_above_hull_meV_per_atom": 22, "magnetic_order": "none"}, "notes_on_the_results": {"notes": ["By Löwdin's projections in the DFT code, Ir1's d orbitals hold 8.00 electrons, and dxy + dx²−y² − (dxz + dyz)/2 − dz² is −0.09, with z along the axis of Vzz; Ir2's d orbitals hold 8.04 electrons, and dxy + dx²−y² − (dxz + dyz)/2 − dz² is −0.17, with z along the axis of Vzz; Ir3's d orbitals hold 8.01 electrons, and dxy + dx²−y² − (dxz + dyz)/2 − dz² is −0.10, with z along the axis of Vzz. These counts move charge from anions to cations, so they compare only between sites with like neighbours, and to about 0.03 electron. A positive imbalance makes Vzz more positive, but uneven p orbitals, which aren't counted, often outweigh it.", "The gradient at Ir1, Ir2 and Ir3 is less sure than the known error says.", "At Ca, Ti1 and Ti2, a coarser mesh of k-points may change the gradient by up to a quarter, or by 0.04 × 10²¹ V/m² where it is small."]}, "run_times": {"this_property": ["r²SCAN single point with electric field gradients (10 atoms, 2,646 k-points): 3.8 min on 4 vCPUs (Intel Xeon).", "r²SCAN single point with electric field gradients on a coarser k-mesh as a check (10 atoms, 1,350 k-points): 46 s on 4 vCPUs (Intel Xeon).", "r²SCAN single point (10 atoms, 512 k-points): 27 s on 4 vCPUs (AMD EPYC).", "Together these used 20 vCPU-minutes."]}}